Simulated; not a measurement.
{"formula": "ScTi5N4", "space_group": "C2/m", "property": "orbital make-up of the electronic states", "method": {"name": "r²SCAN, with Löwdin's projections of the states", "program": "our DFT code", "known_error": "In our tests on 61 crystals, our DFT code and VASP agreed within 0.05 eV on a centre and 1 point on a share nine times in ten, but another choice of orbitals often changes a share by 10 to 60% of itself, and typically moves a centre by 0.1 eV, or by 0.3 for an early metal's d and 0.7 for a metal's p."}, "notes": ["Our DFT code projects the states on free atoms' orbitals, made orthogonal by Löwdin's method, and our own script averages over energy, so counts and shares are approximate.", "A shell's centre is the mean energy of the middle 80% of its filled states, over all its element's atoms, and its marks are the means around their 10% and 90% points. Its count includes its share of the bonds, so a formally empty shell has one too.", "What a shell has below the lowest energy that is counted, as in the 2s bands of N, O and F, is left out, so its count can be short.", "Energies are from the Fermi level, and states are counted down to −12 eV. A shell may have gaps between its marks, so its centre is a mean and needn't be a level. Weight in a distant band can pull a mark far out, and the centre too.", "Densities of states are of both spins, and are converged to about 5%, except beside narrow peaks and in dips. Those at the Fermi level are averaged over about 0.1 eV, so beside a steep edge they take in its tail.", "The rest of the states lies in shells that aren't named, such as most elements' outer s, or in no orbital, as between the atoms. Most metals' empty p shells aren't projected on, so their neighbours' counts and shares take in part of that weight.", "The d shell of Sc is wide enough to take in part of the neighbours' states, so its weight in the filled states and at the Fermi level can be too high."], "values": {"filled_shells": {"Sc 3d": {"electrons_per_atom": 1.7, "centre_eV": -3.89, "lower_mark_eV": -6.4, "upper_mark_eV": -0.8}, "Ti 3d": {"electrons_per_atom": 2.6, "centre_eV": -2.42, "lower_mark_eV": -5.8, "upper_mark_eV": -0.4}, "N 2p": {"electrons_per_atom": 4.2, "centre_eV": -5.13, "lower_mark_eV": -6.5, "upper_mark_eV": -3.8}}, "states_at_the_fermi_level_per_eV_per_atom": 0.4, "mean_states_per_eV_per_atom_in_ranges_from_the_fermi_level": {"−1.5 to 0 eV": 0.48, "−0.3 to 0 eV": 0.35, "0 to 0.3 eV": 0.52, "0 to 1.5 eV": 0.61}, "shares_at_the_fermi_level_percent": {"Ti 3d": 87, "N 2p": 6, "Sc 3d": 5, "the rest": 3}, "states_at_the_fermi_level_per_eV_per_atom_of_its_element": {"Sc 3d": 0.18, "Ti 3d": 0.69, "N 2p": 0.055}}, "structure": {"cell": {"a": 12.901, "b": 3.045, "c": 6.152, "beta": 105.17}, "sites": [["Sc", "2a", 0, 0, 0], ["Ti", "2c", 0, 0, 0.5], ["Ti", "4i", 0.3268, 0, 0.6802], ["Ti", "4i", 0.3366, 0, 0.1496], ["N", "4i", 0.172, 0, 0.0894], ["N", "4i", 0.4944, 0, 0.7346]], "relaxed_in": "r²SCAN", "starting_structure": "a calculated one from the Alexandria database"}, "ground_state": {"method": "r²SCAN", "program": "our DFT code", "energy_above_hull_meV_per_atom": 67, "magnetic_order": "none"}, "notes_on_the_results": {"notes": ["Within 1.5 eV of the Fermi level the density of states, per eV and atom and averaged over about 0.1 eV, is highest (0.87) at +1.45 eV. Within 1.5 eV of the Fermi level it is lowest (0.33) at −0.95 eV."]}, "run_times": {"this_property": ["Our DFT code, r²SCAN single point with density of states (10 atoms, 864 k-points, 5,324-point k-mesh for the density of states): 64 s on 16 vCPUs (AMD EPYC)."]}}